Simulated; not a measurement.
{"step": "(CH3)3CN* → CH3C(CH2)(CH3)N* + H*", "face": "W(110)", "about": "Part of a network of reactions for the thermal atomic layer deposition of W on itself. The slab was cut from the crystal at rev-vdW-DF2's lattice (a = 3.172 Å), and is 6.7 Å thick, with its lowest 50% of atoms held. In rev-vdW-DF2's tests of this slab with Cl, CO and an adatom, a finer k-mesh than the energies' moved an energy of adsorption by up to 0.04 eV (2.1%), a wider cell (where the site was the same) by 0.010 eV (0.5%), and more held layers by 0.02 eV (0.8%), where the percentages are of those energies' mean size.", "method": "Plane-wave PAW DFT in our DFT code. rev-vdW-DF2 made the structures and vibrations, from starts that learned potentials proposed, and r²SCAN+rVV10, optB88-vdW and RPBE are single points on those structures. optB88-vdW is close kin to rev-vdW-DF2, so their agreement shows little, and RPBE has no dispersion, so it binds large fragments too weakly. A star marks what is adsorbed. Each fragment is alone in its cell on a clean face, where a film that grows is crowded and rough. Energies are electronic, with no zero-point energy unless they say so. The slab is W64, with its lowest 32 atoms held, in a cell of 1.14 nm² by 25 Å, with a dipole correction. Its k-mesh is 3×3 for structures and 3×3 for energies, which are extrapolated from a Gaussian smearing of 0.2 eV. Each energy had a search for lower electronic states. rev-vdW-DF2's also tested for a magnet, and the other methods have spin only where it found one. Wavenumbers are with the slab held still, so by the reduced mass the stretch of a bond to one of its atoms is too low, by up to about half where that atom is much the lighter. Reactants and products are each at their lowest found, and apart, from runs that aren't among those timed here. Atoms count as bonded within 1.22 times the sum of their covalent radii plus 0.1 Å, and hollows of different stacking aren't told apart.", "search": "The learned potential PET-MAD began 18 scans and 40 guesses with the bonds half made, and refined the lowest, which it also tried at 24 other places. Another learned potential climbed from 32 copies of the lowest tops. DFT tried 3 of the lowest paths, and a lower one may exist. Moves between sites and conformers are taken to be faster than the step. One calculator jumped between all these structures, which is the likely cause of any warning on its trajectory's energy.", "known_errors": ["Against 15 barriers of small molecules on Ru, Rh, Ir and NiAl, derived from measurements (three are those of functionals that match molecular beams, one of them RPBE), the mean absolute error was 0.41 eV (46% of the mean size) in rev-vdW-DF2, 0.50 (55%) in r²SCAN+rVV10, 0.35 (39%) in optB88-vdW and 0.16 (18%) in RPBE. On average rev-vdW-DF2 put the 7 from the gas 0.56 eV (77%) too low, the 5 splittings on the surface 0.29 eV (31%) too low and the 3 recombinations 0.28 eV (22%) too high. In rev-vdW-DF2, 29 differences between them of over 0.2 eV (0.87 on average) were 58% off, and 86% had the right sign. So rev-vdW-DF2 missed our pass mark (0.2 eV and 25%, with differences under 50% off and 85% right in sign). RPBE met it. Trends between faces are barely tested. No measured case had a halogen, a precursor or a large ligand, or was on Mo or a silicide.", "A random 162 steps were searched again on PET-MAD alone, about three times as hard and from another seed. In rev-vdW-DF2 its top was over 0.1 eV lower (about 14% of a typical barrier) in 24, and that much higher in 11. Only 10 of the lower ones were converged saddles that lead to the products, and those were at most 0.5 eV lower.", "As a test of the program alone, VASP made r²SCAN+rVV10 single points on the same structures for 1099 steps of smaller fragments without spin. Its barriers differed from our DFT code's by a mean 0.004 eV (0.6% of their mean size), and by at most 0.03."], "outcome": "The top is a saddle that was converged on DFT's forces, with a negative curvature along its mode. DFT relaxations from its two sides gave the structures before and after it. Those could stop at 0.05 eV/Å, so either may be a shelf and no true minimum.", "top_above_the_reactants_eV": {"rev-vdW-DF2": 0.85, "r²SCAN+rVV10": 0.87, "optB88-vdW": 0.95, "RPBE": 0.98, "range": "0.13 eV, 14% of their mean size (0.10 eV without RPBE)"}, "reaction_energy_eV": {"rev-vdW-DF2": -0.32, "r²SCAN+rVV10": -0.48, "optB88-vdW": -0.18, "RPBE": -0.12, "range": "0.36 eV, 131% of their mean size (0.30 eV without RPBE)", "signs": "agree"}, "rates": {"about": "By transition-state theory, at kT/h over the highest in free energy of the top and the two sides, with no tunnelling, diffusion or count of equivalent paths. Where two fragments meet, a constant is per site, and is to be multiplied by both coverages. The adsorbate's atoms vibrate harmonically on a rigid slab, with imaginary modes and those under 50 cm⁻¹ raised to that, which understates the entropy of what is loosely bound.", "°C": [200, 300, 400], "forward": {"rev-vdW-DF2_zero_point_change_to_the_top_eV": -0.17, "rev-vdW-DF2_prefactor_over_the_top_at_300_°C_per_s": "2.8e+12", "log10_rate_constant_per_s": {"rev-vdW-DF2": [5.2, 6.5, 7.4], "r²SCAN+rVV10": [5.0, 6.4, 7.3], "optB88-vdW": [4.1, 5.6, 6.7], "RPBE": [3.8, 5.3, 6.4], "range": [1.4, 1.2, 1.0], "range_without_RPBE": [1.1, 0.9, 0.7]}}, "backward": {"rev-vdW-DF2_zero_point_change_to_the_top_eV": -0.01, "rev-vdW-DF2_prefactor_over_the_top_at_300_°C_per_s": "2.7e+13", "log10_rate_constant_per_s": {"rev-vdW-DF2": [1.0, 3.3, 4.8], "r²SCAN+rVV10": [-0.8, 1.7, 3.5], "optB88-vdW": [1.5, 3.6, 5.1], "RPBE": [1.7, 3.9, 5.3], "range": [2.5, 2.2, 1.8], "range_without_RPBE": [2.3, 1.9, 1.6]}}}, "in_rev-vdW-DF2": {"apart": {"(CH3)3CN*": "N to 3 W", "CH3C(CH2)(CH3)N*": "C to 2 W; H to 1 W; N to 3 W", "H*": "H to 3 W"}, "along_the_path": {"before": {"eV_against_the_top_on_the_structures_mesh": -0.85, "parting_C10–H11_Å": 1.1, "bonded": "N to 3 W"}, "top": {"eV_against_the_top_on_the_structures_mesh": 0.0, "parting_C10–H11_Å": 1.56, "bonded": "C to 1 W; H to 2 W; N to 3 W"}, "after": {"eV_against_the_top_on_the_structures_mesh": -1.0, "parting_C10–H11_Å": 3.65, "bonded": "C to 2 W; H to 3 W; N to 3 W"}}, "at_the_top": {"bonds_to_the_slab_Å": {"C10–W(s)": [2.4], "H11–W(s)": [1.83, 2.15], "N14–W(s)": [2.05, 2.09, 2.18]}, "own_bonds_Å": {"C1–C5": 1.53, "C5–C6": 1.53, "C5–C10": 1.54, "C5–N14": 1.49}, "bader_charge_e": -1.23, "bader_charges_e": {"C1": 0.01, "C5": 0.35, "C6": 0.01, "C10": -0.22, "N14": -1.27}, "work_function_eV": {"clean": 5.02, "with_it": 4.33}, "d_band_centre_of_the_bonded_atoms_when_clean_eV": 0.0, "largest_move_of_a_slab_atom_Å": 0.18, "wavenumbers_cm-1": "1008i 61 101 129 203 225 260 294 313 351 369 403 497 526 547 712 798 899 910 948 963 1009 1075 1129 1182 1213 1339 1357 1384 1397 1420 1433 1436 1684 2859 2925 2954 2968 2994 3004 3007 3013", "structure_Å": "C1 0.00 0.00 3.58; H2 -0.43 0.93 3.17; H3 0.36 0.20 4.61; H4 -0.79 -0.76 3.63; C5 1.15 -0.49 2.71; C6 1.73 -1.79 3.25; H7 2.08 -1.65 4.28; H8 2.59 -2.13 2.65; H9 0.97 -2.59 3.24; C10 2.26 0.57 2.56; H11 3.43 0.46 1.53; H12 1.90 1.60 2.68; H13 3.09 0.41 3.27; N14 0.68 -0.68 1.30; W(s) 2.21 0.38 0.16; W(s) 4.94 0.34 0.00; W(s) 0.36 -2.26 0.04; W(s) -0.62 0.37 0.04"}}, "run_times": ["a search for a fragment's poses with the learned potential PET-MAD (78 atoms): 630 s on 16 vCPUs (Intel Xeon).", "a search for a step's saddles with the learned potential PET-MAD (78 atoms): 991 s on 16 vCPUs (AMD EPYC).", "rev-vdW-DF2 search for a saddle and its ends in our DFT code, with the learned potential PET-MAD choosing the steps, 2 runs (78 atoms): 821 to 2,634 s each on 16 vCPUs (AMD EPYC, Intel Xeon).", "rev-vdW-DF2 relaxation of a slab in our DFT code (64 atoms): 78 s on 16 vCPUs (Intel Xeon).", "rev-vdW-DF2 single point on a slab in our DFT code, with a search for lower electronic states, 3 runs (64 to 78 atoms): 122 to 1,373 s each on 16 vCPUs (AMD EPYC, Intel Xeon).", "r²SCAN+rVV10 single point on a slab in our DFT code, with a search for lower electronic states, 2 runs (64 to 78 atoms): 151 to 336 s each on 16 vCPUs (AMD EPYC, Intel Xeon).", "optB88-vdW single point on a slab in our DFT code, with a search for lower electronic states, 2 runs (64 to 78 atoms): 45 to 129 s each on 16 vCPUs (AMD EPYC, Intel Xeon).", "RPBE single point on a slab in our DFT code, with a search for lower electronic states, 2 runs (64 to 78 atoms): 29 to 163 s each on 16 vCPUs (AMD EPYC, Intel Xeon).", "searches for saddles and their ends with a learned potential, and not DFT (78 atoms): 21 s on one shared H100.", "rev-vdW-DF2 force constants of an adsorbate by finite differences in our DFT code, 3 runs (78 atoms): 1,157 to 3,209 s each on 16 vCPUs (Intel Xeon)."]}